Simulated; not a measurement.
{"formula": "Zr5CuSb3", "space_group": "P6_3/mcm", "property": "shifts of the vibrations at Γ with pressure", "method": {"name": "harmonic modes at Γ, from force constants by perturbation theory in r²SCAN, in cells with 2% less and more volume, with the shape and atoms relaxed", "program": "The DFT code, with our own scripts for the modes and their slopes", "known_error": "In our only test on a metal, Sb, the slope was nearly twice the measured one, while in 14 insulators without moments, half of 62 measured slopes, all under 10 cm⁻¹ per GPa, were met within 0.4."}, "notes": ["A Grüneisen parameter is −d ln ν/d ln V, and a slope is that times the frequency over the bulk modulus, both at zero pressure and 0 K.", "In our tests, two codes' Grüneisen parameters differed by up to 0.15 for lines above 170 cm⁻¹, and mostly by up to 0.4 for those from 90 to 150, and none under 90 was compared. For a line near 90 cm⁻¹ that pressure softens fast, they were −5.9 and −4.4.", "In our tests on 20 non-magnetic metals in r²SCAN, 1.5 times the k-points along each axis changed the highest line's Grüneisen parameter by 3% or less in 18, and by 10 and 14% in the other two.", "The k-points can move a metal's low modes far: in our tests a denser mesh raised one by half in one metal, and made a large imaginary one real in another.", "The values leave out spin–orbit coupling."], "caution": "Some of these results are doubtful; see the notes after them.", "structure": {"cell": {"a": 8.611, "c": 5.823}, "sites": [["Zr", "4d", "1/3", "2/3", 0], ["Zr", "6g", 0.2627, 0, 0.25], ["Cu", "2b", 0, 0, 0], ["Sb", "6g", 0.6145, 0, 0.25]], "relaxed_in": "r²SCAN", "starting_structure": "a calculated one from the Materials Project"}, "values": {"highest_mode_slope_cm-1_per_GPa": 3.6, "highest_mode_gruneisen_parameter": 1.67, "least_gruneisen_parameter_of_modes_from_50_cm-1": 0.8, "modes": [{"frequency_cm-1": 66, "symmetry": "B1u", "allowed_in": "neither Raman nor infrared", "gruneisen_parameter": 1.8, "slope_cm-1_per_GPa": 0.9, "kinetic_energy_and_motion": "Zr 44%, Cu 34%, Sb 23%"}, {"frequency_cm-1": 77, "symmetry": "E2u", "allowed_in": "neither Raman nor infrared", "gruneisen_parameter": 1.2, "slope_cm-1_per_GPa": 0.8, "kinetic_energy_and_motion": "Sb 61%, Zr 33%"}, {"frequency_cm-1": 99, "symmetry": "E1g", "allowed_in": "Raman", "gruneisen_parameter": 0.8, "slope_cm-1_per_GPa": 0.6, "kinetic_energy_and_motion": "Sb 63%, Zr 37%"}, {"frequency_cm-1": 100, "symmetry": "A2g", "allowed_in": "neither Raman nor infrared", "gruneisen_parameter": 1.9, "slope_cm-1_per_GPa": 1.6, "kinetic_energy_and_motion": "Sb 52%, Zr 48%"}, {"frequency_cm-1": 100, "symmetry": "E2g", "allowed_in": "Raman", "gruneisen_parameter": 1.5, "slope_cm-1_per_GPa": 1.2, "kinetic_energy_and_motion": "Sb 57%, Zr 43%"}, {"frequency_cm-1": 107, "symmetry": "E1u", "allowed_in": "infrared", "gruneisen_parameter": 1.4, "slope_cm-1_per_GPa": 1.2, "kinetic_energy_and_motion": "Zr 43%, Cu 36%, Sb 21%"}, {"frequency_cm-1": 112, "symmetry": "B2g", "allowed_in": "neither Raman nor infrared", "gruneisen_parameter": 1.2, "slope_cm-1_per_GPa": 1.1, "kinetic_energy_and_motion": "Sb 59%, Zr 41%"}, {"frequency_cm-1": 123, "symmetry": "A2u", "allowed_in": "infrared", "gruneisen_parameter": 2.0, "slope_cm-1_per_GPa": 2.0, "kinetic_energy_and_motion": "Cu 44%, Zr 38%, Sb 18%"}, {"frequency_cm-1": 125, "symmetry": "B2u", "allowed_in": "neither Raman nor infrared", "gruneisen_parameter": 1.5, "slope_cm-1_per_GPa": 1.5, "kinetic_energy_and_motion": "Sb 59%, Zr 41%"}, {"frequency_cm-1": 129, "symmetry": "B1g", "allowed_in": "neither Raman nor infrared", "gruneisen_parameter": 1.8, "slope_cm-1_per_GPa": 1.9, "kinetic_energy_and_motion": "Zr 100%"}, {"frequency_cm-1": 131, "symmetry": "A1g", "allowed_in": "Raman", "gruneisen_parameter": 1.4, "slope_cm-1_per_GPa": 1.5, "kinetic_energy_and_motion": "Sb 66%, Zr 34%"}, {"frequency_cm-1": 133, "symmetry": "E1u", "allowed_in": "infrared", "gruneisen_parameter": 1.6, "slope_cm-1_per_GPa": 1.7, "kinetic_energy_and_motion": "Sb 50%, Zr 41%"}, {"frequency_cm-1": 137, "symmetry": "B1u", "allowed_in": "neither Raman nor infrared", "gruneisen_parameter": 1.9, "slope_cm-1_per_GPa": 2.1, "kinetic_energy_and_motion": "Sb 55%, Cu 44%"}, {"frequency_cm-1": 140, "symmetry": "E2g", "allowed_in": "Raman", "gruneisen_parameter": 1.6, "slope_cm-1_per_GPa": 1.8, "kinetic_energy_and_motion": "Sb 53%, Zr 47%"}, {"frequency_cm-1": 142, "symmetry": "A2u", "allowed_in": "infrared", "gruneisen_parameter": 2.0, "slope_cm-1_per_GPa": 2.3, "kinetic_energy_and_motion": "Zr 65%, Sb 33%; stretches Zr–Sb"}, {"frequency_cm-1": 144, "symmetry": "E2u", "allowed_in": "neither Raman nor infrared", "gruneisen_parameter": 1.6, "slope_cm-1_per_GPa": 1.9, "kinetic_energy_and_motion": "Cu 54%, Sb 24%, Zr 22%"}, {"frequency_cm-1": 157, "symmetry": "E1g", "allowed_in": "Raman", "gruneisen_parameter": 1.9, "slope_cm-1_per_GPa": 2.5, "kinetic_energy_and_motion": "Zr 90%; stretches Zr–Sb"}, {"frequency_cm-1": 170, "symmetry": "B2g", "allowed_in": "neither Raman nor infrared", "gruneisen_parameter": 2.44, "slope_cm-1_per_GPa": 3.4, "kinetic_energy_and_motion": "Zr 59%, Sb 41%; stretches Zr–Sb"}, {"frequency_cm-1": 170, "symmetry": "E2u", "allowed_in": "neither Raman nor infrared", "gruneisen_parameter": 1.78, "slope_cm-1_per_GPa": 2.5, "kinetic_energy_and_motion": "Zr 93%; stretches Zr–Sb"}, {"frequency_cm-1": 173, "symmetry": "A2u", "allowed_in": "infrared", "gruneisen_parameter": 1.75, "slope_cm-1_per_GPa": 2.4, "kinetic_energy_and_motion": "Cu 48%, Zr 45%"}, {"frequency_cm-1": 175, "symmetry": "E2g", "allowed_in": "Raman", "gruneisen_parameter": 1.67, "slope_cm-1_per_GPa": 2.4, "kinetic_energy_and_motion": "Zr 95%"}, {"frequency_cm-1": 177, "symmetry": "E2u", "allowed_in": "neither Raman nor infrared", "gruneisen_parameter": 2.32, "slope_cm-1_per_GPa": 3.3, "kinetic_energy_and_motion": "Zr 53%, Cu 35%"}, {"frequency_cm-1": 178, "symmetry": "E2g", "allowed_in": "Raman", "gruneisen_parameter": 2.02, "slope_cm-1_per_GPa": 2.9, "kinetic_energy_and_motion": "Zr 56%, Sb 44%; stretches Zr–Sb"}, {"frequency_cm-1": 189, "symmetry": "E1g", "allowed_in": "Raman", "gruneisen_parameter": 1.93, "slope_cm-1_per_GPa": 3.0, "kinetic_energy_and_motion": "Zr 73%, Sb 27%; stretches Zr–Sb"}, {"frequency_cm-1": 190, "symmetry": "E1u", "allowed_in": "infrared", "gruneisen_parameter": 1.92, "slope_cm-1_per_GPa": 2.9, "kinetic_energy_and_motion": "Zr 61%, Sb 31%; stretches Zr–Sb"}, {"frequency_cm-1": 190, "symmetry": "A2g", "allowed_in": "neither Raman nor infrared", "gruneisen_parameter": 1.76, "slope_cm-1_per_GPa": 2.7, "kinetic_energy_and_motion": "Zr 59%, Sb 41%; stretches Zr–Sb"}, {"frequency_cm-1": 200, "symmetry": "E1u", "allowed_in": "infrared", "gruneisen_parameter": 1.83, "slope_cm-1_per_GPa": 3.0, "kinetic_energy_and_motion": "Sb 50%, Zr 48%; stretches Zr–Sb"}, {"frequency_cm-1": 201, "symmetry": "A1g", "allowed_in": "Raman", "gruneisen_parameter": 1.94, "slope_cm-1_per_GPa": 3.1, "kinetic_energy_and_motion": "Zr 66%, Sb 34%; stretches Zr–Sb"}, {"frequency_cm-1": 204, "symmetry": "B2u", "allowed_in": "neither Raman nor infrared", "gruneisen_parameter": 1.89, "slope_cm-1_per_GPa": 3.1, "kinetic_energy_and_motion": "Zr 59%, Sb 41%; stretches Zr–Sb"}, {"frequency_cm-1": 205, "symmetry": "E1u", "allowed_in": "infrared", "gruneisen_parameter": 1.83, "slope_cm-1_per_GPa": 3.0, "kinetic_energy_and_motion": "Zr 56%, Cu 37%"}, {"frequency_cm-1": 205, "symmetry": "E2g", "allowed_in": "Raman", "gruneisen_parameter": 1.82, "slope_cm-1_per_GPa": 3.0, "kinetic_energy_and_motion": "Zr 59%, Sb 41%; stretches Zr–Sb"}, {"frequency_cm-1": 207, "symmetry": "B1u", "allowed_in": "neither Raman nor infrared", "gruneisen_parameter": 2.01, "slope_cm-1_per_GPa": 3.4, "kinetic_energy_and_motion": "Zr 56%, Cu 22%, Sb 22%"}, {"frequency_cm-1": 264, "symmetry": "B1u", "allowed_in": "neither Raman nor infrared", "gruneisen_parameter": 1.66, "slope_cm-1_per_GPa": 3.5, "kinetic_energy_and_motion": "Zr 99%"}, {"frequency_cm-1": 265, "symmetry": "A2g", "allowed_in": "neither Raman nor infrared", "gruneisen_parameter": 1.67, "slope_cm-1_per_GPa": 3.6, "kinetic_energy_and_motion": "Zr 94%; stretches Zr–Sb"}], "bulk_modulus_GPa": 124, "percent_change_of_axes_for_1_percent_of_volume": {"a": 0.32, "c": 0.35}}, "ground_state": {"method": "r²SCAN", "program": "dft", "energy_above_hull_meV_per_atom": 0, "magnetic_order": "none"}, "notes_on_the_results": {"notes": ["If it's really a metal, free electrons largely hide the infrared lines.", "A separate calculation of its harmonic spectrum, by frozen waves, found no imaginary mode at its own wavevectors."]}, "run_times": {"this_property": ["r²SCAN relaxation in a fixed cell, 5 runs (18 atoms, 324 k-points): from 16 s (3 steps) to 23 s (2 steps) on 16 vCPUs (AMD EPYC), summing to 1.7 min.", "r²SCAN DFPT Γ-point phonons with their ground state, 3 runs (18 atoms, 324 k-points): 35 to 55 min each on 16 vCPUs (AMD EPYC), summing to 2.4 h.", "Together these used 39 vCPU-hours."]}}